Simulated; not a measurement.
{"formula": "CaAuScSe3", "space_group": "P2_1/m", "property": "electric field gradients and quadrupole couplings", "method": {"name": "r²SCAN", "program": "dft", "known_error": "These runs use's own PAW data, which differ from the ground state's."}, "notes": ["The gradients are for atoms at rest. Vzz is the tensor's principal value of largest size. A coupling is the size of eQVzz/h, for the isotope's tabulated quadrupole moment Q (Stone, IAEA, INDC(NDS)-0833, 2021). A site's number counts its element's sites in the structure's order.", "Spin–orbit coupling is left out, which can move the gradients at and beside Au. In our tests it moved some heavy elements' by next to nothing, and Bi's in Bi₂Se₃ by over half."], "caution": "Some of these results are doubtful; see the notes after them.", "structure": {"cell": {"a": 7.715, "b": 3.94, "c": 9.341, "beta": 105.38}, "sites": [["Ca", "2e", 0.2281, 0.25, 0.2703], ["Au", "2e", 0.1217, 0.25, 0.5788], ["Sc", "2e", 0.681, 0.25, 0.1708], ["Se", "2e", 0.0761, 0.25, 0.8459], ["Se", "2e", 0.5756, 0.25, 0.8668], ["Se", "2e", 0.6777, 0.25, 0.4679]], "relaxed_in": "r²SCAN", "starting_structure": "a calculated one from the Open Quantum Materials Database"}, "values": {"sites": {"Ca": {"Vzz_1e21_V_per_m2": 1.32, "asymmetry": 0.57, "isotope": "43Ca", "quadrupole_coupling_size_MHz": 1.3, "highest_NQR_line_MHz": 0.27}, "Au": {"Vzz_1e21_V_per_m2": 19.6, "asymmetry": 0.14, "Vzz_axis": "at 68° to its shortest bond (to Se)", "isotope": "197Au", "quadrupole_coupling_size_MHz": 259, "highest_NQR_line_MHz": 130}, "Sc": {"Vzz_1e21_V_per_m2": 0.78, "asymmetry": 0.86, "isotope": "45Sc", "quadrupole_coupling_size_MHz": 4.17, "highest_NQR_line_MHz": 0.823}, "Se1": {"Vzz_1e21_V_per_m2": 16.5, "asymmetry": 0.16}, "Se2": {"Vzz_1e21_V_per_m2": -2.43, "asymmetry": 0.99}, "Se3": {"Vzz_1e21_V_per_m2": -18.2, "asymmetry": 0.95}}}, "ground_state": {"method": "r²SCAN", "program": "dft", "energy_above_hull_meV_per_atom": 84, "magnetic_order": "none"}, "notes_on_the_results": {"notes": ["By Löwdin's projections in the DFT code, Au's d orbitals hold 9.71 electrons, and dxy + dx²−y² − (dxz + dyz)/2 − dz² is −0.02, with z along the axis of Vzz. These counts move charge from anions to cations, so they compare only between sites with like neighbours, and to about 0.03 electron. A positive imbalance makes Vzz more positive, but uneven p orbitals, which aren't counted, often outweigh it.", "The gradient at Au is less sure than the known error says. Those of linear gold(I) were 11 to 38% too small, and those of square-planar gold(III) up to 1.9 mm/s off, most of all where the measured one is near zero.", "At Ca, Sc, Se1, Se2 and Se3, a coarser mesh of k-points may change the gradient by up to a quarter, or by 0.04 × 10²¹ V/m² where it is small.", "Where the asymmetry is near 1, Vzz's sign and axis say little.", "The remaining notes are on the crystal's structure and ground state.", "The ground state's bands, in r²SCAN, touch or overlap only slightly, and that functional can close a real gap."]}, "run_times": {"this_property": ["r²SCAN single point with electric field gradients (12 atoms, 672 k-points): 64 s on 16 vCPUs (Intel Xeon).", "r²SCAN single point with electric field gradients on a coarser k-mesh as a check (12 atoms, 320 k-points): 33 s on 4 vCPUs (Intel Xeon).", "r²SCAN single point (12 atoms, 320 k-points): 26 s on 16 vCPUs (AMD EPYC).", "Together these used 26 vCPU-minutes."]}}